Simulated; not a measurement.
{"material": "P-62m Pt₂Ge(10-10) on P4₂/mnm RuO₂(100)", "family": "joints between two conductors", "design": {"substrate": "RuO2", "film": "Pt2Ge", "fit": 1}, "method": "One abrupt interface between two stoichiometric slabs in vacuum, at 0 K, with the film strained to the substrate. Indices are on the axes of each space group's standard setting. Each crystal was relaxed beforehand in r²SCAN+rVV10 in VASP. The learned potential PET-MAD ranked its faces and endings, and with D3 chose the arrangement, and but for magnetic metals and some other magnets set the film's thinning and inner displacements and each slab's far face, which DFT holds as they are. r²SCAN+rVV10 in our DFT code (PAW, 480 eV, dipole correction) relaxed up to 6 Å on each side of the interface, and the same atoms of each slab alone, for up to three pairs of endings. The values are those of the pair with the highest work of separation less the cost of its two cuts, which is the potential's less what the bare slabs gain in DFT.", "check_against_measurements": {"summary": "The works were compared with published values for 30 pairs. The 6 pairs of solid elements, whose values rest on estimated surface energies, were 0.27 J/m² off (root mean square), but the 24 of a metal on a carbide, nitride or boride, mostly measured as liquid drops and then raised by 28% (the median by which the solid metals' calculated surface energies exceed their liquids' measured surface tensions), were 1.3 J/m² too high on average, and their differences hardly beat predicting none (1.15 against 1.26 J/m²). The work functions of 41 faces, nearly all of elements, were 0.31 eV off, and 0.11 eV too low on average. Works between other compounds, and the distance, are unchecked. About a fifth of the library was added after this comparison: most of its magnets, ordered alloys and semimetals, every crystal of over 24 atoms, and those with Pr, Nd or a noble gas.", "properties": {"work of separation": {"bar": "missed, with an error in a change of 1.18 J/m², against a bar of 0.45 and 1.44 for predicting no change", "least_change_taken_as_resolved": "1.45 J/m²"}, "contact potential": {"bar": "missed, with an error in a change of 0.41 eV, against a bar of 0.30 and 0.82 for predicting no change", "least_change_taken_as_resolved": "0.45 eV"}}}, "warnings": ["Nothing tests how far the two crystals would react in time, or whether this interface could be grown. Other faces, endings or oxygen contents can give very different values."], "substrate": {"formula": "RuO2", "space_group": "P4_2/mnm", "lattice_lengths_A": [4.469, 4.469, 3.11], "face": "(100)", "cells_in_the_ending": 1, "outer_planes_before_relaxing": "O, Ru at 0.9 Å, O at 1.7 Å, O at 2.2 Å", "on_the_relaxed_bare_face": "each element's outermost atom lies at a depth of 0.0 Å for O and 0.9 Å for Ru", "bare_work_function_eV": 5.78}, "film": {"formula": "Pt2Ge", "space_group": "P-62m", "lattice_lengths_A": [6.712, 6.712, 3.548], "face": "(10-10)", "cells_in_the_ending": 1, "outer_planes_before_relaxing": "PtGe, Pt at 0.6 Å, Pt₂Ge at 2.2 Å", "on_the_relaxed_bare_face": "each element's outermost atom lies at a depth of 0.0 Å for Ge and 0.0 Å for Pt", "note": "The lattice lengths are the unstrained crystal's, and the bare levels the strained film's.", "bare_work_function_eV": 5.2}, "fit": "3 cells of Pt₂Ge(10-10) on 5 of RuO₂(100), with [1-213] along [012], in 69.5 Å² and 144 atoms; the film is strained by +0.9% and −3.6% in the plane and +2.3% along its normal", "values": {"work_of_separation_J_per_m2": 1.63, "shortest_distance_across_A": 1.84, "contact_potential_eV": -0.58}, "standard_errors": {}, "definitions": {"work_of_separation_J_per_m2": "The energy to part the interface into two relaxed slabs, with the film still strained.", "shortest_distance_across_A": "The shortest distance between an atom of the substrate and one of the film.", "contact_potential_eV": "The film's work function less the substrate's, on the bare faces that join."}, "search": ["the learned potential PET-MAD, with D3's dispersion, relaxed 32 placings, and has a work of separation of 1.53 J/m² for this one", "RuO₂ ends, before relaxing and in one cell of its face, in O, Ru at 0.9 Å, O at 1.7 Å, O at 2.2 Å", "Pt₂Ge ends, before relaxing and in one cell of its face, in PtGe, Pt at 0.6 Å, Pt₂Ge at 2.2 Å"], "other_endings": [], "bonding": "shortest distance across 1.84 Å (Ge–O, the film's atom first); contacts within 1.17 times their covalent radii and 0.7 Å of both atoms' shortest: Ge–O 2.9 per nm² at 1.84–1.92 Å, Pt–O 7.2 per nm² at 2.01–2.18 Å, Ge–Ru 1.4 per nm² at 2.59 Å, Pt–Ru 2.9 per nm² at 2.74–2.81 Å", "structure": {"cell_A": [[-6.22, 4.469, 0.0], [-3.11, -8.937, 0.0], [0.0, 0.0, 38.4]], "symbols": "O Ru O O Ru O O Ru O O Ru O O Ru O O Ru O O Ru O O Ru O O Ru O O Ru O O Ru O O Ru O O Ru O O Ru O O Ru O O Ru O O Ru O O Ru O O Ru O O Ru O O Ru O O Ru O O Ru O O Ru O O Ru O O Ru O O Ru O O Ru O O Ru O O Ru O Pt Ge Pt Pt Pt Ge Pt Ge Pt Pt Ge Pt Pt Pt Ge Pt Ge Pt Pt Ge Pt Pt Pt Ge Pt Ge Pt Pt Ge Pt Pt Pt Ge Pt Ge Pt Pt Ge Pt Pt Pt Ge Pt Ge Pt Pt Ge Pt Pt Pt Ge Pt Ge Pt", "substrate_atoms": 90, "positions_from_the_learned_potential_A": [[-6.22, -2.88, 6.88], [-4.67, -2.31, 7.8], [-6.22, -1.34, 8.65], [-4.67, -3.6, 9.18], [-6.22, -4.46, 10.05], [-4.66, -0.86, 10.91], [-6.22, -3.1, 11.43], [-4.67, -2.23, 12.29], [-6.22, -1.36, 13.16], [-4.67, -3.6, 13.65], [-6.22, -4.46, 14.52], [-4.67, -0.86, 15.37], [-6.23, -3.1, 15.91], [-4.67, -2.21, 16.77], [-6.21, -1.33, 17.61], [-4.65, -3.55, 18.17], [-6.23, -4.44, 18.96], [-4.64, -0.92, 19.79], [-6.22, 1.59, 6.88], [-4.67, 2.16, 7.8], [-6.22, 3.13, 8.65], [-4.67, 0.87, 9.18], [-6.22, 0.01, 10.05], [-7.78, -5.33, 10.91], [-6.22, 1.37, 11.43], [-4.67, 2.23, 12.29], [-6.22, 3.1, 13.16], [-4.67, 0.87, 13.65], [-6.22, 0.0, 14.52], [-7.77, -5.34, 15.38], [-6.21, 1.36, 15.9], [-4.66, 2.24, 16.78], [-6.23, 3.11, 17.6], [-4.69, 0.92, 18.23], [-6.29, 0.02, 19.06], [-7.76, -5.24, 19.82], [-3.11, -2.88, 6.88], [-1.56, -2.31, 7.8], [-3.11, -1.34, 8.65], [-1.55, -3.6, 9.18], [-3.11, -4.46, 10.05], [-1.55, -0.86, 10.91], [-3.11, -3.1, 11.43], [-1.56, -2.23, 12.29], [-3.11, -1.36, 13.16], [-1.56, -3.6, 13.65], [-3.11, -4.46, 14.52], [-1.55, -0.86, 15.37], [-3.12, -3.1, 15.89], [-1.56, -2.23, 16.74], [-3.11, -1.34, 17.58], [-1.58, -3.58, 18.13], [-3.08, -4.46, 18.98], [-1.55, -1.0, 19.89], [-3.11, 1.59, 6.88], [-4.67, -6.78, 7.8], [-6.22, -5.8, 8.65], [-1.55, 0.87, 9.18], [-3.11, 0.01, 10.05], [-4.66, -5.33, 10.91], [-3.11, 1.37, 11.43], [-4.67, -6.7, 12.29], [-6.22, -5.83, 13.16], [-1.56, 0.87, 13.65], [-3.11, 0.01, 14.52], [-4.67, -5.33, 15.38], [-3.11, 1.36, 15.92], [-4.66, -6.68, 16.77], [-6.22, -5.8, 17.61], [-1.55, 0.91, 18.2], [-3.12, -0.06, 18.94], [-4.68, -5.44, 19.91], [-3.11, -7.35, 6.88], [-7.78, -2.31, 7.8], [-3.11, -5.8, 8.65], [-7.78, -3.6, 9.18], [-3.11, -8.93, 10.05], [-7.78, -0.86, 10.91], [-3.11, -7.57, 11.43], [-7.78, -2.23, 12.29], [-3.11, -5.83, 13.16], [-7.78, -3.6, 13.65], [-3.11, -8.93, 14.52], [-7.77, -0.86, 15.38], [-3.11, -7.57, 15.91], [-7.78, -2.21, 16.77], [-3.12, -5.8, 17.59], [-7.79, -3.55, 18.17], [-6.22, 4.42, 18.96], [-7.82, -1.18, 19.81], [-5.99, -1.52, 31.5], [-3.62, -2.4, 31.52], [-2.41, -4.64, 31.15], [-1.79, -2.17, 29.73], [-7.52, -2.35, 29.33], [-6.83, 0.11, 29.45], [-2.67, -4.14, 27.77], [-6.83, -3.51, 27.38], [-6.3, -0.92, 27.2], [-1.72, -2.31, 25.8], [-2.26, -5.11, 25.58], [-7.32, -2.7, 25.1], [-6.36, -0.57, 23.3], [-2.75, -3.87, 23.59], [-5.09, -2.76, 23.5], [-7.06, -3.12, 22.04], [-1.91, -5.3, 21.57], [-1.88, -2.9, 21.0], [-2.88, -7.47, 31.5], [-6.73, -3.89, 31.52], [-5.52, -6.13, 31.15], [-4.9, -3.66, 29.73], [-1.3, 0.63, 29.33], [-3.72, -5.84, 29.45], [-5.78, -5.63, 27.77], [-0.61, -0.54, 27.38], [-3.19, -6.88, 27.2], [-4.71, -3.85, 25.79], [-5.42, -6.49, 25.54], [-1.08, 0.42, 25.11], [-3.32, -6.65, 23.03], [-5.66, -5.23, 23.53], [-8.48, -4.44, 23.46], [-1.09, 0.16, 21.54], [-5.12, -6.58, 21.33], [-4.54, -3.71, 21.22], [-2.88, -0.03, 31.5], [-0.51, -0.91, 31.52], [-5.52, 1.31, 31.15], [-8.01, -5.14, 29.73], [-4.41, -0.86, 29.33], [-3.72, 1.6, 29.45], [-5.78, 1.82, 27.77], [-3.72, -2.02, 27.38], [-3.19, 0.57, 27.2], [-7.84, -5.46, 25.67], [-5.64, 1.02, 25.42], [-4.33, -1.06, 25.25], [-3.72, 1.15, 23.68], [-6.49, 2.28, 23.34], [-2.43, -1.07, 23.6], [-4.02, -1.15, 21.81], [-5.69, 0.88, 21.34], [-4.34, 2.83, 21.63]], "relaxed_positions_A": [[-6.22, -2.88, 6.88], [-4.67, -2.31, 7.8], [-6.22, -1.34, 8.65], [-4.67, -3.6, 9.18], [-6.22, -4.46, 10.05], [-4.66, -0.86, 10.91], [-6.22, -3.1, 11.43], [-4.67, -2.23, 12.29], [-6.22, -1.36, 13.16], [-4.67, -3.6, 13.65], [-6.22, -4.47, 14.52], [-4.67, -0.87, 15.38], [-6.22, -3.11, 15.91], [-4.67, -2.22, 16.76], [-6.2, -1.36, 17.61], [-4.65, -3.55, 18.17], [-6.22, -4.47, 18.93], [-4.6, -0.87, 19.77], [-6.22, 1.59, 6.88], [-4.67, 2.16, 7.8], [-6.22, 3.13, 8.65], [-4.67, 0.87, 9.18], [-6.22, 0.01, 10.05], [-7.78, -5.33, 10.91], [-6.22, 1.37, 11.43], [-4.67, 2.23, 12.29], [-6.22, 3.1, 13.16], [-4.67, 0.87, 13.65], [-6.22, -0.01, 14.51], [-7.77, -5.35, 15.39], [-6.21, 1.34, 15.9], [-4.65, 2.23, 16.76], [-6.21, 3.11, 17.56], [-4.66, 0.91, 18.18], [-6.22, -0.02, 19.01], [-7.76, -5.34, 19.71], [-3.11, -2.88, 6.88], [-1.56, -2.31, 7.8], [-3.11, -1.34, 8.65], [-1.55, -3.6, 9.18], [-3.11, -4.46, 10.05], [-1.55, -0.86, 10.91], [-3.11, -3.1, 11.43], [-1.56, -2.23, 12.29], [-3.11, -1.36, 13.16], [-1.56, -3.6, 13.65], [-3.11, -4.47, 14.51], [-1.55, -0.88, 15.38], [-3.11, -3.11, 15.89], [-1.55, -2.24, 16.74], [-3.1, -1.35, 17.56], [-1.55, -3.56, 18.18], [-3.09, -4.46, 19.0], [-1.55, -0.99, 19.9], [-3.11, 1.59, 6.88], [-4.67, -6.78, 7.8], [-6.22, -5.8, 8.65], [-1.55, 0.87, 9.18], [-3.11, 0.01, 10.05], [-4.66, -5.33, 10.91], [-3.11, 1.37, 11.43], [-4.67, -6.7, 12.29], [-6.22, -5.83, 13.16], [-1.56, 0.87, 13.65], [-3.11, -0.0, 14.52], [-4.66, -5.34, 15.38], [-3.09, 1.36, 15.91], [-4.65, -6.67, 16.76], [-6.21, -5.79, 17.57], [-1.55, 0.93, 18.18], [-3.08, -0.06, 18.93], [-4.7, -5.47, 19.88], [-3.11, -7.35, 6.88], [-7.78, -2.31, 7.8], [-3.11, -5.8, 8.65], [-7.78, -3.6, 9.18], [-3.11, -8.93, 10.05], [-7.78, -0.86, 10.91], [-3.11, -7.57, 11.43], [-7.78, -2.23, 12.29], [-3.11, -5.83, 13.16], [-7.78, -3.6, 13.65], [-3.11, -8.94, 14.52], [-7.77, -0.87, 15.39], [-3.1, -7.57, 15.9], [-7.78, -2.21, 16.78], [-3.11, -5.78, 17.61], [-7.79, -3.55, 18.18], [-6.23, 4.4, 18.94], [-7.76, -1.13, 19.87], [-6.05, -1.5, 31.44], [-3.68, -2.39, 31.47], [-2.47, -4.63, 31.1], [-1.86, -2.15, 29.68], [-7.58, -2.33, 29.28], [-6.9, 0.13, 29.4], [-2.74, -4.12, 27.72], [-6.9, -3.5, 27.32], [-6.36, -0.9, 27.15], [-1.73, -2.29, 25.79], [-2.3, -5.04, 25.54], [-7.42, -2.65, 25.09], [-6.56, -0.56, 23.4], [-2.86, -3.78, 23.61], [-5.3, -2.79, 23.46], [-7.2, -3.03, 21.85], [-2.09, -5.16, 21.57], [-1.98, -2.73, 21.15], [-2.94, -7.46, 31.44], [-6.79, -3.87, 31.47], [-5.58, -6.12, 31.1], [-4.97, -3.64, 29.68], [-1.36, 0.65, 29.28], [-3.79, -5.83, 29.4], [-5.85, -5.61, 27.72], [-0.67, -0.52, 27.32], [-3.25, -6.86, 27.15], [-4.79, -3.84, 25.74], [-5.45, -6.49, 25.49], [-1.15, 0.41, 25.04], [-3.42, -6.58, 23.04], [-5.88, -5.22, 23.5], [-8.41, -4.36, 23.43], [-0.83, 0.13, 21.55], [-5.13, -6.74, 21.26], [-4.62, -3.84, 21.27], [-2.94, -0.01, 31.44], [-0.57, -0.9, 31.47], [-5.58, 1.33, 31.1], [-8.08, -5.13, 29.68], [-4.47, -0.84, 29.28], [-3.79, 1.62, 29.4], [-5.85, 1.84, 27.72], [-3.79, -2.01, 27.32], [-3.25, 0.59, 27.15], [-7.92, -5.35, 25.73], [-5.54, 0.99, 25.43], [-4.3, -1.11, 25.12], [-3.59, 1.06, 23.55], [-6.28, 2.3, 23.46], [-2.36, -1.17, 23.41], [-4.29, -1.18, 21.83], [-5.82, 0.84, 21.42], [-4.35, 2.73, 21.5]], "largest_force_eV_per_A": 0.075}, "run_times": ["structure search with the learned potential PET-MAD and D3 (144 atoms): 438 s on 16 vCPUs (AMD EPYC).", "r²SCAN+rVV10 relaxation of a slab in our DFT code, 3 runs (54 to 144 atoms): 53 to 300 s each on 16 vCPUs (AMD EPYC, Intel Xeon).", "r²SCAN+rVV10 single point of a slab in our DFT code, 3 runs (54 to 144 atoms): 64 to 226 s each on 16 vCPUs (AMD EPYC, Intel Xeon)."]}